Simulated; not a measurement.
{"title": "Ligand's removal by a reducing agent's fragment, on bare Co(0001): first SiMe₃F dissociates at its bond to F; and in this step the two parts join again and leave", "sort": "ligand's removal by a reducing agent's fragment", "process": "Steps of this sort occur in the reducing step of a metal's deposition. These molecules and this surface are one of many combinations that were calculated for comparison, and need not be a working process.", "equation": "F* + SiMe₃* → SiMe₃F", "notation": "A star marks what is bound to the surface. Me is methyl.", "surface": "bare Co(0001), carrying the product of SiMe₃F → SiMe₃* + F*. Its Si atom is bonded to three Co of the face's own", "molecules": ["SiMe₃F, fluorotrimethylsilane"], "series": [{"series": "on several surfaces: first SiMe₃F dissociates at its bond to F; and in this step the two parts join again and leave", "what_changes": "the surface", "here": "bare Co(0001)"}, {"series": "on bare Co(0001): first SiMe₃L dissociates at its bond to L; and in this step the two parts join again and leave", "what_changes": "the ligand L", "here": "F"}, {"series": "on bare Co(0001): first a precursor of Si dissociates at its bond to F; and in this step the two parts join again and leave", "what_changes": "the rest of the precursor", "here": "SiMe₃F"}], "method": {"slab": "The slab was cut from the bulk crystal, with 4 atomic layers. The lowest 2 are held at the bulk's places. The cell has r²SCAN+rVV10's own lattice constants. For this record DFT relaxed all but the 32 held atoms of the slab's 78 (Co₆₄SiC₃H₉F), in a periodic cell of 9.85 by 9.85 Å at 120° (0.84 nm²) that is 22.5 Å high.", "dft": "Plane-wave PAW DFT in our DFT code, with a cutoff of 570 eV (around which the plane waves fade out), a 3×3 mesh of k-points shifted from Γ by 0.5 and 0.5 of a step, Gaussian smearing of 0.2 eV and a dipole correction. Each gas is one molecule in a box, at the same cutoff. Structures were converged on r²SCAN+rVV10's own forces, to 0.03 eV/Å unless a doubt says otherwise, by our optimiser, in which a learned potential only chooses the next point. Each energy is then a single point with a search for lower electronic states, magnetic ones included. That search keeps the metal's magnetic order.", "search": "Paths were searched with the potential PET-MAD (PET-MAD-S 1.6, learned from r²SCAN without spin), with D3(BJ) added. From 1 choice of reacting atoms it relaxed 194 poses with the bonds half made, tried to climb from 10 of them to saddles, and drove the bonds from 20 other starts, and found 6 paths, repeats included. A second learned potential made 130 further searches for saddles. 4 of the lowest paths were then tried in DFT. The record gives one that runs downhill from the gas if there is one, and otherwise the lowest, preferring those without side reactions. Each saddle has a negative curvature in DFT, and was followed down on both sides. A lower path, or another reaction altogether, may exist.", "zero_point_terms": "They are harmonic, from the vibrations of 20 atoms at and around the reacting bonds, with all the others held. Each is for r²SCAN+rVV10's own states, and needn't suit a method whose value is between others.", "warnings": "The optimiser's points go through the program's interface for dynamics, which can warn of a trajectory's energy whenever the search jumps to an unrelated structure. A real change of electronic state at a given structure shows against its single point, and is then listed as a doubt."}, "known_errors": ["This sort of step hasn't been checked against measurements. Where 17 of our saddles' energies from the gas were set against experiments, mostly for small molecules on silicon and metals, r²SCAN+rVV10 was off by 0.38 eV on average (70% of their mean size), and too low in 16. On the same structures the error was 0.30 eV (55%) in rev-vdW-DF2, 0.28 eV (51%) in RPBE.", "In 97 random steps of this kind, searched with one potential, a second search with twice the tries found a path more than 0.1 eV lower, or one with no barrier, in 16, where barriers averaged 0.9 eV. Three slower ones hadn't ended, and neither search can find a mechanism that wasn't among its routes.", "On our structures, mostly of non-metals, VASP's single points repeated 133 of r²SCAN+rVV10's barriers to 0.008 eV on average (1% of their mean size), and 159 reaction energies to 0.012 eV (1%). A finer k-mesh moved such values by under 0.01 eV on average (under 1%), and by 0.17 eV at most.", "Energies are electronic ones, extrapolated to no smearing, with no zero-point, thermal or entropy terms and no spin–orbit coupling. They hold for this slab and coverage, and the slab's size wasn't varied for this case."], "doubts": ["Some of these results are doubtful; see the notes after them."], "reacting_bonds": {"site_and_mechanism": "from neighbouring sites", "bonds_to_form": ["Si65–F78"], "bonds_free_to_break_or_stay": ["Si65–Co53", "Si65–Co56", "Si65–Co57", "F78–Co51", "F78–Co52", "F78–Co63"]}, "outcome": "Three saddles were found on the path.", "values": [{"quantity": "barrier", "definition": "The energy of saddle 3 less that of the surface before the step. It's the path's largest rise from a minimum to a later saddle.", "eV": {"r²SCAN+rVV10": 0.99, "rev-vdW-DF2": 0.93, "RPBE": 0.86}, "agreement": "The slab's 2 methods with dispersion span 0.06 eV, or 6% of r²SCAN+rVV10's value.", "zero_point_term_to_add_eV": {"r²SCAN+rVV10": -0.03}}, {"quantity": "reverse barrier", "definition": "The energy of saddle 3 less that of the path's end. It's the largest such rise on the way back from the path's end.", "eV": {"r²SCAN+rVV10": 1.1, "rev-vdW-DF2": 1.32, "RPBE": 1.78}, "agreement": "The slab's 2 methods with dispersion span 0.22 eV, or 20% of r²SCAN+rVV10's value.", "zero_point_term_to_add_eV": {"r²SCAN+rVV10": -0.06}}, {"quantity": "reaction energy", "definition": "The energy of the products apart less that of the surface before the step. It's negative where the step releases energy. The surface after was relaxed from this path's end, and may not be in its lowest form.", "eV": {"r²SCAN+rVV10": 0.43, "rev-vdW-DF2": -0.01, "RPBE": -1.28}, "zero_point_term_to_add_eV": {"r²SCAN+rVV10": 0.02}}, {"quantity": "reaction energy before anything leaves", "definition": "The energy of the path's end less that of the surface before the step.", "eV": {"r²SCAN+rVV10": -0.1, "rev-vdW-DF2": -0.39, "RPBE": -0.92}, "zero_point_term_to_add_eV": {"r²SCAN+rVV10": 0.03}}, {"quantity": "desorption energy of what leaves", "definition": "The energy of the products apart less that of the path's end. It includes the surface's relaxation afterwards, and no barrier to it was searched for.", "eV": {"r²SCAN+rVV10": 0.53, "rev-vdW-DF2": 0.38, "RPBE": -0.35}, "zero_point_term_to_add_eV": {"r²SCAN+rVV10": -0.01}}], "rate_constants": {"about": "log₁₀ of rates in s⁻¹ over one saddle at one site, by harmonic transition-state theory. Each takes its method's energies, and r²SCAN+rVV10's quantum vibrations of the atoms that the zero-point terms cover, with those under 50 cm⁻¹ raised to that. The spread is that of the methods with dispersion. It isn't the whole error, since tunnelling, other paths, anharmonic motion and the other atoms' entropy are left out. None is given where a barrier is too low for the theory, or from a molecule that the method binds by under 3kT. They haven't been checked against measurements, and aren't rates of growth or etching.", "tables": [{"of": "From the surface before the step over saddle 3.", "rates": [{"celsius": 100, "log10_per_second": {"r²SCAN+rVV10": -0.2, "rev-vdW-DF2": 0.7, "RPBE": 1.6}, "spread_in_decades": 0.9}, {"celsius": 200, "log10_per_second": {"r²SCAN+rVV10": 2.6, "rev-vdW-DF2": 3.3, "RPBE": 4.0}, "spread_in_decades": 0.7}, {"celsius": 300, "log10_per_second": {"r²SCAN+rVV10": 4.4, "rev-vdW-DF2": 4.9, "RPBE": 5.5}, "spread_in_decades": 0.5}, {"celsius": 400, "log10_per_second": {"r²SCAN+rVV10": 5.6, "rev-vdW-DF2": 6.1, "RPBE": 6.6}, "spread_in_decades": 0.5}]}, {"of": "Backwards from the path's end over saddle 3. The molecule can desorb instead, so this doesn't rank gases by how readily they react.", "rates": [{"celsius": 100, "log10_per_second": {"r²SCAN+rVV10": -2.2, "rev-vdW-DF2": -5.1, "RPBE": null}, "spread_in_decades": 2.9}, {"celsius": 200, "log10_per_second": {"r²SCAN+rVV10": 0.8, "rev-vdW-DF2": -1.5, "RPBE": null}, "spread_in_decades": 2.3}, {"celsius": 300, "log10_per_second": {"r²SCAN+rVV10": 2.7, "rev-vdW-DF2": 0.8, "RPBE": null}, "spread_in_decades": 1.9}, {"celsius": 400, "log10_per_second": {"r²SCAN+rVV10": 4.1, "rev-vdW-DF2": 2.5, "RPBE": null}, "spread_in_decades": 1.6}]}]}, "notes": ["Where two minima follow each other on the path, the saddle between them wasn't located. They can differ in conformation or in bonding.", "A separate search over sites and conformers found no product of this equation alone that lies more than 0.05 eV below this path's.", "rev-vdW-DF2's values are less sure, since the program warned of the path's end (density in vacuum).", "RPBE's values are less sure, since the program warned of the path's end (density in vacuum)."], "states": {"about": "All of these are r²SCAN+rVV10's, unless a key names another method. An atom's number is its place in the cell, and a bonded neighbour is any atom within about 1.3 times the sum of the covalent radii, which at a saddle can be a mere contact. Energies count from the surface before the step, with any arriving gas far away. An imaginary wavenumber is from DFT's curvature along a direction that the optimiser's model gave, so its size is a lower limit. Atoms' moments are Hirshfeld's. Where a molecule has no bound empty level, its LUMO is a state of its box. A d band's centre is taken from 10 eV below the Fermi level to 5 eV above. The dipole is the whole cell's, and is positive where its positive end is on top.", "in_order": [{"state": "the surface before the step", "is": "a minimum", "energy_eV": 0.0, "lengths_Å": {"Si65–F78": 3.9, "Si65–Co53": 2.58, "Si65–Co56": 2.59, "Si65–Co57": 2.55, "F78–Co51": 2.06, "F78–Co52": 2.04, "F78–Co63": 2.03}, "bonded_neighbours_Å": {"Co51": "F78 2.06, 9 Co at 2.40 to 2.55", "Co52": "F78 2.04, 9 Co at 2.41 to 2.55", "Co53": "9 Co at 2.41 to 2.47, Si65 2.58", "Co56": "9 Co at 2.40 to 2.51, Si65 2.59", "Co57": "9 Co at 2.42 to 2.49, Si65 2.55", "Co63": "F78 2.03, 9 Co at 2.41 to 2.55", "Si65": "C70 1.90, C66 1.90, C74 1.90, Co57 2.55, Co53 2.58, Co56 2.59", "F78": "Co63 2.03, Co52 2.04, Co51 2.06"}, "bader_charges_e": {"Co51": 0.18, "Co52": 0.21, "Co53": -0.02, "Co56": 0.0, "Co57": -0.03, "Co63": 0.19, "Si65": 2.09, "F78": -0.73}, "moments_muB": {"cell": 114.97, "Co51": 1.88, "Co52": 1.91, "Co53": 1.73, "Co56": 1.74, "Co57": 1.71, "Co63": 1.88, "Si65": -0.04, "F78": 0.1}, "work_function_eV": 4.48, "d_band_centres_from_the_fermi_level_eV": {"Co51": -1.81, "Co52": -1.85, "Co53": -1.8, "Co56": -1.8, "Co57": -1.79, "Co63": -1.81}, "cell's_moment_by_method_muB": {"r²SCAN+rVV10": 115.0, "rev-vdW-DF2": 106.6, "RPBE": 107.6}, "dipole_e_Å": 0.31}, {"state": "the path's start", "is": "a minimum", "energy_eV": 0.0, "lengths_Å": {"Si65–F78": 3.88, "Si65–Co53": 2.57, "Si65–Co56": 2.59, "Si65–Co57": 2.55, "F78–Co51": 2.05, "F78–Co52": 2.04, "F78–Co63": 2.04}}, {"state": "saddle 1", "is": "a saddle", "energy_eV": 0.39, "lengths_Å": {"Si65–F78": 3.35, "Si65–Co53": 2.89, "Si65–Co56": 2.71, "Si65–Co57": 2.45, "F78–Co51": 1.98, "F78–Co52": 1.99, "F78–Co63": 2.91}, "angles_deg": {"Co53–Si65–F78": 68, "Co56–Si65–F78": 46, "Co57–Si65–F78": 100, "Co51–F78–Si65": 118, "Co52–F78–Si65": 94, "Co63–F78–Si65": 152}, "imaginary_wavenumber_per_cm": 111, "bonded_neighbours_Å": {"Co51": "F78 1.98, 9 Co at 2.42 to 2.55", "Co52": "F78 1.99, 9 Co at 2.42 to 2.53", "Co53": "9 Co at 2.41 to 2.49", "Co56": "9 Co at 2.43 to 2.51, Si65 2.71", "Co57": "9 Co at 2.41 to 2.48, Si65 2.45", "Co63": "9 Co at 2.38 to 2.55", "Si65": "C70 1.89, C66 1.89, C74 1.90, Co57 2.45, Co56 2.71", "F78": "Co51 1.98, Co52 1.99"}, "bader_charges_e": {"Co51": 0.2, "Co52": 0.2, "Co53": 0.04, "Co56": 0.1, "Co57": -0.14, "Co63": 0.02, "Si65": 2.17, "F78": -0.72}, "moments_muB": {"cell": 115.07, "Co51": 1.88, "Co52": 1.88, "Co53": 1.8, "Co56": 1.83, "Co57": 1.62, "Co63": 1.84, "Si65": -0.04, "F78": 0.1}, "work_function_eV": 4.56, "dipole_e_Å": 0.28}, {"state": "intermediate 1", "is": "a minimum", "energy_eV": 0.35, "lengths_Å": {"Si65–F78": 3.3, "Si65–Co53": 3.03, "Si65–Co56": 2.87, "Si65–Co57": 2.41, "F78–Co51": 2.02, "F78–Co52": 2.03, "F78–Co63": 3.21}, "other_bonds_since_the_reactants": "Co56–F78 formed"}, {"state": "intermediate 2", "is": "a minimum", "energy_eV": 0.21, "lengths_Å": {"Si65–F78": 4.2, "Si65–Co53": 4.33, "Si65–Co56": 3.48, "Si65–Co57": 2.56, "F78–Co51": 2.06, "F78–Co52": 2.06, "F78–Co63": 3.32}, "other_bonds_since_the_reactants": "Co56–F78, Co60–Si65 and Co61–Si65 formed"}, {"state": "saddle 2", "is": "a saddle", "energy_eV": 0.28, "lengths_Å": {"Si65–F78": 4.02, "Si65–Co53": 4.34, "Si65–Co56": 3.49, "Si65–Co57": 2.56, "F78–Co51": 2.5, "F78–Co52": 1.99, "F78–Co63": 3.56}, "angles_deg": {"Co53–Si65–F78": 41, "Co56–Si65–F78": 30, "Co57–Si65–F78": 65, "Co51–F78–Si65": 114, "Co52–F78–Si65": 130, "Co63–F78–Si65": 157}, "imaginary_wavenumber_per_cm": 120, "bonded_neighbours_Å": {"Co51": "9 Co at 2.40 to 2.49", "Co52": "F78 1.99, 9 Co at 2.43 to 2.54", "Co53": "9 Co at 2.37 to 2.55", "Co56": "F78 1.98, 9 Co at 2.43 to 2.55", "Co57": "9 Co at 2.41 to 2.48, Si65 2.56", "Co63": "9 Co at 2.37 to 2.49", "Si65": "C70 1.90, C74 1.90, C66 1.90, Co60 2.56, Co57 2.56, Co61 2.59", "F78": "Co56 1.98, Co52 1.99"}, "bader_charges_e": {"Co51": 0.07, "Co52": 0.21, "Co53": 0.02, "Co56": 0.23, "Co57": -0.01, "Co63": -0.03, "Si65": 2.09, "F78": -0.72}, "moments_muB": {"cell": 115.15, "Co51": 1.85, "Co52": 1.88, "Co53": 1.84, "Co56": 1.91, "Co57": 1.74, "Co63": 1.81, "Si65": -0.04, "F78": 0.09}, "work_function_eV": 4.51, "dipole_e_Å": 0.3, "other_bonds_since_the_reactants": "Co60–Si65 and Co61–Si65 formed"}, {"state": "intermediate 3", "is": "a minimum", "energy_eV": -0.01, "lengths_Å": {"Si65–F78": 3.9, "Si65–Co53": 4.41, "Si65–Co56": 3.59, "Si65–Co57": 2.61, "F78–Co51": 3.24, "F78–Co52": 2.04, "F78–Co63": 4.05}, "other_bonds_since_the_reactants": "Co53–F78, Co56–F78, Co60–Si65 and Co61–Si65 formed"}, {"state": "saddle 3", "is": "a saddle", "energy_eV": 0.99, "lengths_Å": {"Si65–F78": 1.8, "Si65–Co53": 3.01, "Si65–Co56": 3.0, "Si65–Co57": 2.62, "F78–Co51": 3.39, "F78–Co52": 2.3, "F78–Co63": 4.19}, "angles_deg": {"Co53–Si65–F78": 49, "Co56–Si65–F78": 49, "Co57–Si65–F78": 90, "Co51–F78–Si65": 129, "Co52–F78–Si65": 157, "Co63–F78–Si65": 163}, "imaginary_wavenumber_per_cm": 101, "bonded_neighbours_Å": {"Co51": "9 Co at 2.38 to 2.48", "Co52": "9 Co at 2.41 to 2.54", "Co53": "9 Co at 2.38 to 2.56", "Co56": "9 Co at 2.39 to 2.56", "Co57": "9 Co at 2.47 to 2.59, Si65 2.62", "Co63": "9 Co at 2.38 to 2.47", "Si65": "F78 1.80, C70 1.87, C66 1.87, C74 1.93, Co57 2.62", "F78": "Si65 1.80"}, "bader_charges_e": {"Co51": -0.03, "Co52": 0.1, "Co53": 0.08, "Co56": 0.07, "Co57": -0.04, "Co63": -0.03, "Si65": 2.74, "F78": -0.88}, "moments_muB": {"cell": 115.0, "Co51": 1.81, "Co52": 1.86, "Co53": 1.85, "Co56": 1.84, "Co57": 1.63, "Co63": 1.8, "Si65": -0.08, "F78": 0.03}, "work_function_eV": 4.2, "dipole_e_Å": 0.45}, {"state": "the path's end", "is": "a minimum", "energy_eV": -0.1, "lengths_Å": {"Si65–F78": 1.64, "Si65–Co53": 4.11, "Si65–Co56": 3.71, "Si65–Co57": 4.13, "F78–Co51": 3.36, "F78–Co52": 3.46, "F78–Co63": 4.83}, "bonded_neighbours_Å": {"Co51": "9 Co at 2.38 to 2.48", "Co52": "9 Co at 2.38 to 2.48", "Co53": "9 Co at 2.38 to 2.48", "Co56": "9 Co at 2.44 to 2.48", "Co57": "9 Co at 2.38 to 2.48", "Co63": "9 Co at 2.39 to 2.46", "Si65": "F78 1.64, C74 1.85, C66 1.85, C70 1.85", "F78": "Si65 1.64"}, "bader_charges_e": {"Co51": -0.01, "Co52": -0.02, "Co53": -0.02, "Co56": 0.13, "Co57": -0.03, "Co63": -0.04, "Si65": 3.05, "F78": -0.9}, "moments_muB": {"cell": 114.58, "Co51": 1.81, "Co52": 1.81, "Co53": 1.8, "Co56": 1.83, "Co57": 1.8, "Co63": 1.79, "Si65": 0.0, "F78": 0.0}, "work_function_eV": 4.01, "dipole_e_Å": 0.54}, {"state": "the surface after the step", "is": "a minimum", "bonded_neighbours_Å": {"Co51": "9 Co at 2.39 to 2.46", "Co52": "9 Co at 2.39 to 2.46", "Co53": "9 Co at 2.39 to 2.46", "Co56": "9 Co at 2.39 to 2.46", "Co57": "9 Co at 2.39 to 2.46", "Co63": "9 Co at 2.39 to 2.46"}, "bader_charges_e": {"Co51": -0.02, "Co52": -0.02, "Co53": -0.02, "Co56": -0.02, "Co57": -0.02, "Co63": -0.02}, "moments_muB": {"cell": 114.56, "Co51": 1.8, "Co52": 1.8, "Co53": 1.8, "Co56": 1.8, "Co57": 1.8, "Co63": 1.8}, "work_function_eV": 5.11, "cell's_moment_by_method_muB": {"r²SCAN+rVV10": 114.6, "rev-vdW-DF2": 106.6, "RPBE": 107.5}, "dipole_e_Å": 0.02}, {"state": "the leaving gas", "is": "a molecule of SiC₃H₉F", "lengths_Å": {"Si65–F78": 1.61}, "bonded_neighbours_Å": {"Si65": "F78 1.61, C74 1.86, C66 1.86, C70 1.86", "F78": "Si65 1.61"}, "bader_charges_e": {"Si65": 3.06, "F78": -0.88}, "homo_lumo_gap_eV": {"r²SCAN+rVV10": 7.29}}]}, "structures": {"about": "Positions in Å of the reacting groups and the atoms that hold them, with the vacuum along +z. The slab is periodic in its plane, so two bonded atoms may be printed a cell apart. The minima and saddles are r²SCAN+rVV10's.", "the path's start": "Co51 -1.19 4.95 12.04; Co52 -2.48 7.16 12.05; Co53 -1.23 9.25 12.04; Co56 0.03 7.14 12.04; Co57 1.22 9.25 12.04; Co60 2.47 7.10 11.97; Co61 3.70 9.25 11.97; Co63 -3.74 4.95 12.05; Si65 0.02 8.57 14.19; C66 -1.58 9.21 14.99; H67 -1.88 10.22 14.68; H68 -1.37 9.24 16.07; H69 -2.43 8.54 14.83; C70 0.27 6.86 14.96; H71 -0.43 6.09 14.63; H72 1.29 6.49 14.82; H73 0.11 7.01 16.03; C74 1.38 9.63 14.98; H75 2.39 9.38 14.66; H76 1.30 9.44 16.05; H77 1.23 10.70 14.81; F78 -2.47 5.68 13.47", "saddle 1": "Co51 -1.20 4.96 12.07; Co52 -2.49 7.13 12.07; Co53 -1.22 9.28 12.03; Co56 0.00 7.13 12.09; Co57 1.21 9.24 12.03; Co60 2.46 7.11 11.99; Co61 3.69 9.25 11.97; Co63 -3.75 4.95 11.97; Si65 0.47 8.65 14.28; C66 -1.23 9.07 15.01; H67 -1.61 10.04 14.70; H68 -1.08 9.11 16.10; H69 -1.98 8.31 14.81; C70 1.01 7.03 15.07; H71 0.41 6.16 14.79; H72 2.06 6.81 14.85; H73 0.92 7.15 16.16; C74 1.64 9.94 15.03; H75 2.69 9.76 14.79; H76 1.52 9.86 16.12; H77 1.40 10.97 14.74; F78 -1.65 6.16 13.59", "saddle 2": "Co51 -1.23 4.97 12.01; Co52 -2.49 7.10 12.10; Co53 -1.23 9.30 11.97; Co56 0.02 7.08 12.08; Co57 1.24 9.24 12.03; Co60 2.46 7.13 12.02; Co61 3.68 9.24 12.05; Co63 -3.72 4.97 11.96; Si65 2.41 8.50 14.18; C66 0.90 9.37 14.95; H67 0.81 10.42 14.69; H68 1.07 9.30 16.03; H69 -0.04 8.86 14.73; C70 2.39 6.78 14.98; H71 1.48 6.21 14.76; H72 3.26 6.16 14.73; H73 2.41 6.97 16.06; C74 3.90 9.37 14.98; H75 4.86 8.92 14.74; H76 3.74 9.27 16.06; H77 3.95 10.44 14.75; F78 -1.22 6.88 13.62", "saddle 3": "Co51 -1.23 4.96 11.97; Co52 -2.50 7.10 12.02; Co53 -1.24 9.30 12.02; Co56 0.04 7.08 12.04; Co57 1.22 9.24 12.28; Co60 2.47 7.10 11.97; Co61 3.71 9.23 11.96; Co63 -3.70 4.98 11.97; Si65 0.18 8.63 14.60; C66 -0.87 9.90 15.48; H67 -0.84 10.88 14.99; H68 -0.49 10.03 16.50; H69 -1.92 9.60 15.54; C70 0.55 7.13 15.65; H71 -0.36 6.60 15.93; H72 1.20 6.43 15.11; H73 1.08 7.44 16.55; C74 1.91 9.47 14.54; H75 2.66 8.76 14.91; H76 1.82 10.33 15.21; H77 2.39 9.94 13.63; F78 -1.21 7.82 13.78", "the path's end": "Co51 -1.24 4.97 11.98; Co52 -2.48 7.11 11.97; Co53 -1.24 9.26 11.98; Co56 0.00 7.11 12.07; Co57 1.24 9.26 11.98; Co60 2.47 7.11 11.97; Co61 3.69 9.25 11.99; Co63 -3.70 4.98 11.99; Si65 -0.05 7.94 15.68; C66 -1.59 8.95 15.54; H67 -1.53 9.67 14.71; H68 -1.77 9.52 16.45; H69 -2.47 8.32 15.35; C70 -0.09 6.78 17.12; H71 -0.97 6.13 17.07; H72 0.80 6.15 17.15; H73 -0.14 7.33 18.07; C74 1.49 8.98 15.64; H75 2.39 8.36 15.59; H76 1.56 9.61 16.53; H77 1.50 9.64 14.77; F78 0.01 6.96 14.37"}, "notes_on_the_results": {"doubts": ["Another proposed path, which might be lower, came to nothing in DFT. It reacted in another way first.", "The program warned of the electronic state or energy of the path's end (density in vacuum)."]}, "run_times": ["search for the lowest product with the learned potential PET-MAD and D3(BJ), 2 runs (78 atoms): 161 to 248 s each on 16 vCPUs (AMD EPYC, Intel Xeon).", "first guesses at the step's saddles with the learned potential PET-MAD and D3(BJ), 2 runs (78 atoms): 326 to 432 s each on 16 vCPUs (AMD EPYC, Intel Xeon).", "relaxations with a learned potential, and not DFT, 2 runs (64 to 78 atoms): 3 to 46 s each on one shared H100.", "checks of the proposed structures with the learned potential PET-MAD and D3(BJ), 3 runs (78 atoms): 22 to 150 s each on 8 vCPUs (AMD EPYC, Intel Xeon).", "r²SCAN+rVV10 relaxation in our DFT code, with the learned potential PET-OMat choosing the steps, 4 runs (64 atoms): 498 to 880 s each on 16 vCPUs (AMD EPYC, Intel Xeon).", "r²SCAN+rVV10 single point in our DFT code, with a search for lower electronic states, 17 runs (64 to 78 atoms): 386 to 2,088 s each on 16 vCPUs (AMD EPYC, AMD EPYC 9755, Intel Xeon, Intel Xeon 6975P-C, Intel Xeon Platinum 8488C).", "r²SCAN+rVV10 relaxation of a molecule in our DFT code, with the learned potential PET-MAD choosing the steps, 3 runs (14 atoms): 26 to 42 s each on 8 vCPUs (AMD EPYC, Intel Xeon).", "r²SCAN+rVV10 single point of a molecule in our DFT code, with a search for lower electronic states, 3 runs (14 atoms): 42 to 65 s each on 8 vCPUs (AMD EPYC, Intel Xeon).", "r²SCAN+rVV10 relaxation in our DFT code, with the learned potential PET-MAD choosing the steps, 5 runs (78 atoms): 569 to 2,093 s each on 16 vCPUs (AMD EPYC, Intel Xeon).", "search for the step's paths with the learned potential PET-MAD and D3(BJ) (78 atoms): 4,693 s on 16 vCPUs (AMD EPYC).", "searches for saddles and their ends with a learned potential, and not DFT, 3 runs (78 atoms): 19 to 152 s each on one shared H100.", "turning groups about their bonds, with no energies: 2 s on 4 vCPUs (Intel Xeon).", "r²SCAN+rVV10 search for saddles and their ends in our DFT code, with the learned potential PET-MAD choosing the steps (78 atoms): 29,300 s on 16 vCPUs (AMD EPYC).", "rev-vdW-DF2 single point of a molecule in our DFT code, with a search for lower electronic states (14 atoms): 56 s on 8 vCPUs (Intel Xeon).", "RPBE single point of a molecule in our DFT code, with a search for lower electronic states (14 atoms): 33 s on 8 vCPUs (Intel Xeon).", "rev-vdW-DF2 single point in our DFT code, with a search for lower electronic states (78 atoms): 526 s on 16 vCPUs (Intel Xeon).", "RPBE single point in our DFT code, with a search for lower electronic states (78 atoms): 378 s on 16 vCPUs (Intel Xeon).", "rev-vdW-DF2 single points on 5 structures in our DFT code, with a search for lower electronic states (78 atoms): 1,747 s on 16 vCPUs (Intel Xeon Platinum 8488C).", "RPBE single points on 5 structures in our DFT code, with a search for lower electronic states (78 atoms): 1,172 s on 16 vCPUs (Intel Xeon 6975P-C).", "r²SCAN+rVV10 force constants by finite differences in our DFT code, 6 runs (64 to 78 atoms): 2,118 to 13,798 s each on 16 vCPUs (Intel Xeon, Intel Xeon Platinum 8488C).", "r²SCAN+rVV10 force constants by finite differences in our DFT code (14 atoms): 831 s on 8 vCPUs (Intel Xeon)."]}